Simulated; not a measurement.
{"formula": "La2MgRh4Bi3", "space_group": "P-4m2", "property": "plasma frequency and Fermi velocity", "method": {"name": "r²SCAN", "program": "The DFT code and BoltzTraP2 26.3.1", "known_error": "In our tests on 28 metals, its plasma frequencies missed the measured ones by 13% in the median and were mostly too high, most of all in the magnets Fe and FeSn, at 1.7 and 2.6 times the measured."}, "notes": ["BoltzTraP2 interpolated the bands from 105 irreducible k-points. The sums over the Fermi surface are at 300 K, without spin–orbit coupling. The plasma frequency is Drude's, unscreened. All electrons are taken to have one mean free path λ, which isn't calculated. Correlations that make electrons heavier are left out."], "structure": {"cell": {"a": 4.428, "c": 11.494}, "sites": [["La", "2g", 0, 0.5, 0.2443], ["Mg", "1a", 0, 0, 0], ["Rh", "1c", 0.5, 0.5, 0.5], ["Rh", "1d", 0, 0, 0.5], ["Rh", "2g", 0, 0.5, 0.8625], ["Bi", "1b", 0.5, 0.5, 0], ["Bi", "2g", 0, 0.5, 0.6332]], "relaxed_in": "r²SCAN", "starting_structure": "a calculated one from the Alexandria database"}, "values": {"plasma_frequency_eV": 2.8, "rms_fermi_velocity_1e5_m_per_s": 3.61, "resistivity_times_mean_free_path_1e-16_ohm_m2": 24.9, "lowest_plasma_frequency_eV": 2.24, "highest_plasma_frequency_eV": 3.04, "resistivity_times_mean_free_path_along_best_axis_1e-16_ohm_m2": 21.5, "resistivity_times_mean_free_path_along_worst_axis_1e-16_ohm_m2": 36.6}, "ground_state": {"method": "r²SCAN", "program": "dft", "energy_above_hull_meV_per_atom": 74, "magnetic_order": "none"}, "notes_on_the_results": {"notes": ["The plasma frequency is 3.04 eV in the ab plane and 2.24 along c, with a root mean square of 2.80. On their own k-mesh, these sums have 0.52 states per eV and atom at the Fermi level.", "The resistivity times λ is 21.5 × 10⁻¹⁶ Ω m² in the ab plane and 36.6 along c, with a harmonic mean of 24.9."]}, "run_times": {"this_property": ["r²SCAN single point with band energies (10 atoms, 196 k-points, bands at 45 k-points): 52 s on 4 vCPUs (Intel Xeon).", "r²SCAN single point with band energies, 2 runs (10 atoms, 196 k-points): 15 s (bands at 105 k-points) and 30 s (bands at 320 k-points) on 16 vCPUs.", "BoltzTraP2, band interpolation and Boltzmann transport, 2 runs (10 atoms, 8 bands): 3 s (45 irreducible k-points) and 4 s (105 irreducible k-points) on 4 vCPUs (AMD EPYC).", "Together these used 16 vCPU-minutes."]}}